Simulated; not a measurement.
{"formula": "La4Sb2AsS", "space_group": "P2/m", "property": "Mössbauer parameters", "of": {"nucleus": "121Sb"}, "method": {"name": "r²SCAN+rVV10", "program": "dft", "known_error": "In our tests its isomer shifts missed 16 measured ones by 0.5 mm/s on average, and its quadrupole couplings missed 83 measured ones of various elements, three of them Sb's, by 10% in the median."}, "notes": ["The parameters are for atoms at rest. Velocities are for the γ ray of 37.13 keV. The coupling is eQVzz, for the ground level's tabulated quadrupole moment Q of −543 mb (Stone, IAEA, INDC(NDS)-0833, 2021). A site's number counts its element's sites in the structure's order.", "The isomer shift is against InSb, from the density at the nucleus by a straight line that is fitted to the measured shifts of 16 sites. In our tests that line put InSb itself at +0.47 mm/s, and not at zero. How well it ranks similar crystals hasn't been tested.", "Spin–orbit coupling is left out, which can move the gradients at and beside Sb. In our tests it moved some heavy elements' by next to nothing, and Bi's in Bi₂Se₃ by over half."], "caution": "Some of these results are doubtful; see the notes after them.", "structure": {"cell": {"a": 7.677, "b": 4.444, "c": 7.7, "beta": 109.4}, "sites": [["La", "2m", 0.245, 0, 0.7344], ["La", "2n", 0.2548, 0.5, 0.2654], ["Sb", "1a", 0, 0, 0], ["Sb", "1e", 0.5, 0.5, 0], ["As", "1f", 0, 0.5, 0.5], ["S", "1g", 0.5, 0, 0.5]], "relaxed_in": "r²SCAN+rVV10", "starting_structure": "a calculated one from the Alexandria database"}, "values": {"sites": {"Sb1": {"isomer_shift_mm_per_s": 1.14, "quadrupole_coupling_mm_per_s": -0.58, "Vzz_1e21_V_per_m2": 1.32, "asymmetry": 0.36, "Vzz_axis": "at 44° to its shortest bond (to La)"}, "Sb2": {"isomer_shift_mm_per_s": 1.05, "quadrupole_coupling_mm_per_s": -0.86, "Vzz_1e21_V_per_m2": 1.97, "asymmetry": 0.32, "Vzz_axis": "along c"}}, "mean_isomer_shift_mm_per_s": 1.1}, "ground_state": {"method": "r²SCAN+rVV10", "program": "dft", "energy_above_hull_meV_per_atom": 27, "magnetic_order": "none"}, "notes_on_the_results": {"notes": ["At Sb1, a coarser mesh of k-points changes the quadrupole coupling by 0.03 mm/s.", "By Löwdin's projections, Sb1's valence shell holds 1.52 s and 3.87 p electrons, of which the p orbital along the axis of Vzz holds 1.29 electrons, and the two across it 1.29 each on average; Sb2's valence shell holds 1.52 s and 3.88 p electrons, of which the p orbital along the axis of Vzz holds 1.29 electrons, and the two across it 1.29 each on average. These counts move charge from anions to cations, so they compare only between sites with like neighbours, and to about 0.03 electron. In our tests an imbalance of under 0.2 electron followed the gradient poorly. In a few test crystals an s electron was worth about −19 mm/s of shift, and a p electron +1."]}, "run_times": {"this_property": ["r²SCAN+rVV10 single point with electric field gradients, 2 runs (8 atoms): 21 s (686 k-points) and 39 s (1,764 k-points) on 16 vCPUs (AMD EPYC).", "r²SCAN+rVV10 single point (8 atoms, 378 k-points): 18 s on 16 vCPUs (AMD EPYC).", "Together these used 21 vCPU-minutes."]}}